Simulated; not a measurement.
{"formula": "V3Se4", "space_group": "C2/m", "property": "pair of antisites", "of": {"defect": "Se and V on each other's sites", "charge": 0}, "method": {"name": "r²SCAN supercell, relaxed in a fixed cell", "program": "dft", "known_error": "It wasn't checked against measurement; in seven tests a larger cell changed it by up to 0.34 eV, and may change it by more where the two atoms aren't neighbours or leave their sites."}, "notes": ["Those differ slightly, which adds to the error of any difference between the runs, and can by itself fail a check.", "An element's sites are numbered in the order in which the structure lists them.", "The remaining notes are on the crystal's structure and ground state.", "r²SCAN can give a metal moments that are too large, or that the real one lacks, and can choose the wrong order.", "r²SCAN's large moments on V made several metals' volumes over 5% too large in our tests."], "caution": "The crystal's structure or ground state is in some doubt; see the notes after the results.", "structure": {"cell": {"a": 13.303, "b": 3.601, "c": 6.352, "beta": 116.88}, "sites": [["V", "2a", 0, 0, 0], ["V", "4i", 0.2571, 0, 0.2914], ["Se", "4i", 0.1146, 0, 0.4479], ["Se", "4i", 0.3647, 0, 0.0257]], "relaxed_in": "r²SCAN", "starting_structure": "a measured one from the Crystallography Open Database"}, "values": {"energy_to_exchange_two_nearby_atoms_eV": null}, "ground_state": {"method": "r²SCAN", "program": "dft", "energy_above_hull_meV_per_atom": 0, "magnetic_order": "antiferromagnetic"}, "notes_on_the_results": {"notes": ["Its energy isn't settled. The relaxation of its likeliest form didn't finish, and that may lie lower than the rest. In a supercell of 56 atoms that repeats every 9.7 Å, the calculation gave 7.14 eV for the exchange of Se1–V2 (4.31 Å). The cell's net moment changed by 0.36 μB. A lone swap's energy in this crystal may be very different, so nothing here counts as a value. A learned potential (PET-OMat) gave DFT its first guess.", "The remaining notes are on the crystal's structure and ground state.", "Its volume ends 6% larger than in the measured structure from which it began, which is beyond the usual error.", "In its magnetic order, a distortion strains the crystal by up to 1.1% and shifts atoms by up to 0.04 Å, which is averaged out in the structure that is given.", "The ground state's bands, in r²SCAN, touch or overlap only slightly, and that functional can close a real gap."]}, "run_times": {"this_property": ["The learned potential PET-OMat, relaxations of a supercell with an antisite pair, 2 runs (56 atoms): 53 s (7 defect positions) and 1.9 min (12 defect positions) on 16 vCPUs (Intel Xeon).", "r²SCAN relaxation in a fixed cell, with its SCF unconverged, 4 runs (56 atoms, 18 k-points, spin-polarised): from 45 min (2 steps) to 67 min (3 steps) on 16 vCPUs, summing to 3.7 h.", "r²SCAN relaxation in a fixed cell (56 atoms, 18 k-points, spin-polarised, 21 steps): 6.6 h on 32 vCPUs (AMD EPYC).", "r²SCAN relaxation in a fixed cell (56 atoms, 18 k-points, spin-polarised, 8 steps): 45 min on 16 vCPUs (AMD EPYC).", "r²SCAN single point, 17 runs (spin-polarised): from 27 s (14 atoms, 72 k-points) to 3.0 min (56 atoms, 18 k-points) on 16 vCPUs, summing to 32 min.", "r²SCAN single point, 2 runs (56 atoms, 150 k-points, spin-polarised): 5.6 to 5.9 min each on 32 vCPUs (AMD EPYC).", "r²SCAN relaxation in a fixed cell, 15 runs (56 atoms, 18 k-points, spin-polarised): from 3.0 min (5 steps) to 17 min (22 steps) on 16 vCPUs (AMD EPYC), summing to 2.6 h.", "r²SCAN relaxation in a fixed cell, unfinished, 3 runs (56 atoms, 18 k-points, spin-polarised): 5.0 h each on 32 vCPUs (AMD EPYC), summing to 15 h.", "r²SCAN single point, with its SCF unconverged (56 atoms, 18 k-points, spin-polarised): 21 min on 16 vCPUs (AMD EPYC).", "r²SCAN single point (56 atoms, 18 k-points, spin-polarised): 52 min on 32 vCPUs (Intel Xeon).", "Together these used 854 vCPU-hours.", "Its runs, timed or not, include those on the perfect crystal."]}}